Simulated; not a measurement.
{"material": "amorphous Y₂O₃", "defect": "Hf in place of Y", "method": "These results are calculated by density functional theory, in the hybrid HSE06 unless a key names another functional. The film is modelled by 6 periodic cells, with no surface, which were chosen from 12 for a low energy and a wide gap. First the learned potential PET-MAD-S 1.6 quenched them from the melt at about 600 K/ps, with springs to keep hot anions from pairing. r²SCAN then aged each by keeping whichever of over 100 local disturbances lowered it, and r²SCAN+rVV10 relaxed it to zero stress. Plain r²SCAN then relaxed its atoms once more. Each site is a random Y atom of a cell. The film only relaxes about the defect, and isn't melted or annealed with it, so an impurity that was there during growth may be bonded otherwise. Our plane-wave PAW DFT code relaxed each charge at fixed volume and spin, first in r²SCAN (500 eV) from distorted starts and from the neighbouring charges' structures, and then in HSE06 (450 eV) from the best of those, at the k-point (¼, ¼, ¼), with Γ too for the band edges. Spin–orbit coupling and zero-point motion are left out. Charged cells have Kumagai and Oba's correction, and vertical levels that of Gake et al., both in our own code, with the film's dielectric constants from perturbation theory in r²SCAN, at Γ in one to three of its cells.", "known_error": "In our tests, mostly on vacancies, H and main-group guests in oxides and nitrides, a site's thermodynamic level in HSE06 moved by 0.05 eV in VASP at the same structures (root mean square), by 0.2 in a cell four times as large, and by 0.2 with 60% more starts, which moved a mean of six sites by 0.1. Most hardly moved, and a few by 1 eV or more. Those starts moved HSE06's vertical levels by 0.4 eV, and formation energies in both HSE06 and r²SCAN by 0.2, apart from two sites in Si₃N₄. Where we compared them, HSE06's gaps of such cells lay from about 1.5 eV under measured ones (SiO₂ and AlN) to about 1 over (Nb₂O₅), so whether a level near an edge is in a real film's gap isn't settled.", "check_against_measurements": "In HSE06, eleven vertical levels in amorphous oxides were 0.9 eV from measured absorption, photoemission and detrapping energies (root mean square), which misses our bar of 0.6, though an absorption also has the attraction that these leave out. The error in a change was 1.2 eV, against 2.1 for predicting none. HSE06's thermodynamic levels in two silicate glasses failed against redox potentials in melts: under 80% of pairs were in order, and changes were worse than predicting none. A melt compensates each charge and these cells don't, and the errors follow the defect's charge, by about 1 eV for each unit.", "definitions": "A level is the Fermi level at which two relaxed charges are equal in energy, whatever barrier lies between them. A vertical level keeps the atoms of its first charge, and has no attraction between electron and hole. Each method's edges are its own highest filled and lowest empty levels of the same cell with nothing added. They can be tail states, and they and the film's own traps can lie on the miscoordinated atoms that a fast quench leaves. U is the level at which a charge gains an electron less that at which it loses one. It is given only at sites where every carrier is on or beside the defect, and the spin on the Hf changes in both steps with no bond between anions made or broken, so its mean needn't be the difference of the mean levels. A carrier counts as spread if under about half of it lies in a sphere of 15 atoms' volume. So small a cell can't hold a shallow, hydrogen-like state. A state with no unpaired electron is spin-restricted. Each method has its own state of each charge, which is the lowest that it found, except that one with a spread carrier has to be 0.7 eV lower to count, and one with a carrier trapped elsewhere 0.5 eV. Charges that weren't tried can be lower, as the film itself can trap further carriers. A bond is any contact within 0.45 Å of the covalent radii's sum that no third atom bridges at over 80°. Formation energies have the Fermi level at the method's own valence edge, and exchange atoms with hcp Hf and hcp Y. They leave out what the glass itself gained, where undoing the defect shows a gain. If the Hf held all the change, its formal valence would be the charge plus 3. An atom's spin or share is that in its Voronoi cell.", "charges_tried": ["+1", "0", "−1"], "site": "3 of 6", "place_angstrom": [3.5, 6.97, 0.63], "bonds_of_the_Y_that_was_there_in_r2scan": "O at 2.13, O at 2.23, O at 2.24, O at 2.27, O at 2.28, O at 2.78 Å", "the_host_cells_atoms_by_number_of_bonds_in_r2scan": {"O": {"3": 8, "4": 50, "5": 5}, "Y": {"5": 8, "6": 29, "7": 5}}, "structure_before_relaxing_made_from_the_r2scan_host": {"lattice_angstrom": [[11.461, 0.265, 0.094], [0.265, 11.883, 0.125], [0.094, 0.125, 11.383]], "positions_angstrom": {"O1": [6.71, 1.31, 3.44], "O2": [4.58, 6.41, 10.09], "O3": [4.72, 5.18, 1.33], "O4": [3.62, 2.58, 8.12], "O5": [1.41, 2.02, 0.9], "O6": [9.84, 6.15, 3.15], "O7": [6.94, 0.76, 10.71], "O8": [3.59, 11.79, 5.67], "O9": [6.37, 10.37, 5.08], "O10": [2.15, 11.18, 8.25], "O11": [0.48, 10.54, 5.51], "O12": [2.15, 4.86, 11.24], "O13": [4.15, 1.92, 2.2], "O14": [1.6, 4.61, 2.91], "O15": [4.21, 11.12, 2.87], "O16": [2.88, 2.6, 5.21], "O17": [5.67, 2.54, 5.7], "O18": [8.7, 9.06, 3.64], "O19": [7.42, 6.36, 9.62], "O20": [11.04, 9.71, 8.73], "O21": [11.28, 8.02, 6.42], "O22": [7.31, 3.06, 0.83], "O23": [10.63, 5.05, 0.71], "O24": [3.86, 7.91, 2.62], "O25": [1.41, 9.98, 10.68], "O26": [9.98, 2.4, 0.68], "O27": [8.78, 3.75, 6.61], "O28": [8.49, 0.6, 5.7], "O29": [8.32, 6.71, 6.5], "O30": [1.1, 4.23, 8.65], "O31": [-0.27, 1.74, 9.38], "O32": [0.36, 8.18, 3.08], "O33": [2.91, 9.12, 5.62], "O34": [4.68, 5.31, 4.42], "O35": [1.42, 7.47, 0.61], "O36": [7.16, 11.08, 1.8], "O37": [1.02, 0.93, 3.74], "O38": [6.87, 3.22, 9.31], "O39": [7.2, 8.75, 0.53], "O40": [5.21, 5.1, 7.82], "O41": [10.17, 2.69, 3.69], "O42": [10.24, 11.42, 3.48], "O43": [10.7, 6.84, 9.01], "O44": [4.76, 9.11, 8.6], "O45": [5.89, 11.78, 7.91], "O46": [9.0, 0.25, 9.08], "O47": [8.81, 9.64, 6.3], "O48": [10.35, 11.24, 0.39], "O49": [10.15, 7.96, 0.41], "O50": [6.57, 7.58, 3.22], "O51": [7.8, 4.4, 3.88], "O52": [0.31, 1.78, 6.39], "O53": [4.58, 9.03, 11.45], "O54": [4.51, 3.21, 10.85], "O55": [9.44, 4.22, 9.52], "O56": [1.48, 11.01, 1.97], "O57": [2.05, 7.65, 8.48], "O58": [11.37, 4.82, 5.98], "O59": [4.24, 12.1, 10.81], "O60": [2.87, 5.96, 6.44], "O61": [7.75, 5.72, 1.06], "O62": [5.25, 7.91, 6.1], "O63": [7.92, 9.5, 9.15], "Y64": [11.04, 1.03, 2.0], "Y65": [9.46, 8.31, 7.87], "Y66": [5.46, 9.4, 2.04], "Y67": [8.03, 11.24, 3.84], "Y68": [7.23, 8.31, 5.23], "Y69": [8.01, 11.31, 7.62], "Y70": [7.66, 2.53, 5.04], "Y71": [4.81, 10.2, 6.58], "Y72": [10.77, 3.45, 7.81], "Y73": [10.59, 9.27, 4.7], "Y74": [9.08, 3.98, 2.0], "Y75": [9.42, 5.37, 5.15], "Y76": [1.3, 9.39, 7.14], "Y77": [10.61, 0.78, 5.13], "Y78": [6.14, 5.49, 2.93], "Y79": [0.55, 7.94, 10.06], "Y80": [7.42, 4.87, 7.98], "Y81": [0.34, 3.37, 10.84], "Y82": [11.73, 9.68, 1.36], "Y83": [3.05, 3.69, 1.46], "Y84": [4.22, 4.07, 6.13], "Y85": [2.85, 0.4, 1.17], "Y86": [11.43, 11.69, 9.73], "Y87": [4.18, 7.09, 7.9], "Y88": [8.35, 10.78, 11.15], "Y89": [3.31, 4.37, 9.44], "Y90": [0.86, 6.01, 7.26], "Y91": [8.53, 7.68, 1.98], "Y92": [6.23, 4.71, 11.03], "Y93": [2.33, 1.22, 7.0], "Y94": [0.31, 6.13, 2.0], "Y95": [6.3, 8.26, 10.08], "Y96": [3.45, 10.3, 9.93], "Y97": [6.14, 1.29, 1.32], "Y98": [5.28, 1.55, 9.31], "Y99": [0.92, 3.1, 4.39], "Y100": [3.65, 7.23, 4.65], "Y101": [4.55, 1.22, 4.29], "Y102": [9.39, 6.13, 10.63], "Y103": [8.68, 2.21, 10.31], "Y104": [2.3, 10.75, 4.1], "Hf105": [3.5, 6.97, 0.63]}}, "gap_in_hse06_ev": 5.29, "gap_in_r2scan_ev": 4.3, "levels": [{"charges": "+1/0", "above_valence_edge_in_hse06_ev": 4.87, "below_conduction_edge_in_hse06_ev": 0.43, "above_valence_edge_in_r2scan_ev": 4.1}, {"charges": "0/−1", "above_valence_edge_in_hse06_ev": 4.98, "below_conduction_edge_in_hse06_ev": 0.31, "above_valence_edge_in_r2scan_ev": 4.27}], "vertical_levels": [{"from_charge": "0", "to_charge": "+1", "above_valence_edge_in_hse06_ev": 3.62, "below_conduction_edge_in_hse06_ev": 1.67}], "u_by_charge_in_hse06_ev": {"0": 0.12}, "states_in_hse06": [{"charge": "+1", "unpaired_electrons": 0, "lowest_of_the_charges_tried_at_fermi_levels": "below 4.87 eV", "formation_energy_in_r2scan_ev": -2.56, "correction_included_in_hse06_ev": 0.18, "bonds_of_the_added_Hf": "O at 1.97, O at 2.03, O at 2.04, O at 2.11, O at 2.11 Å", "unpaired_electrons_tried_in_either_method": [0], "starts": {"HSE06": 1, "r²SCAN": 8}, "largest_force_ev_per_angstrom": 0.034, "relaxed_positions_of_atoms_that_moved_over_0.15_angstrom": {"O24": [3.94, 7.74, 2.5], "O35": [1.67, 7.36, 0.56], "O49": [10.31, 7.86, 0.46]}}, {"charge": "0", "unpaired_electrons": 1, "carriers": "on or beside the defect", "lowest_of_the_charges_tried_at_fermi_levels": "above 4.87 eV and below 4.98 eV", "formation_energy_in_r2scan_ev": 1.53, "bonds_of_the_added_Hf": "O at 2.04, O at 2.04, O at 2.09, O at 2.10, O at 2.12 Å", "atoms_with_most_spin": [{"atom": "Hf105", "spin": 0.22}, {"atom": "Y95", "spin": 0.16, "from_the_added_atom_angstrom": 3.3, "bonds": "O at 2.17, O at 2.23, O at 2.28, O at 2.34, O at 2.37, O at 2.71 Å"}], "other_minima": [{"uncorrected_energy_over_this_in_hse06_ev": 0.12, "unpaired_electrons": 1}], "unpaired_electrons_tried_in_either_method": [1], "starts": {"HSE06": 2, "r²SCAN": 11}, "largest_force_ev_per_angstrom": 0.035, "relaxed_positions_of_atoms_that_moved_over_0.15_angstrom": {"O2": [4.35, 6.38, 10.11], "O3": [4.54, 5.17, 1.32], "O5": [1.36, 1.88, 0.86], "O9": [6.45, 10.4, 5.21], "O12": [2.02, 4.63, 11.18], "O24": [3.98, 7.7, 2.53], "O35": [1.72, 7.35, 0.56], "O49": [10.35, 7.82, 0.47], "Hf105": [3.72, 6.98, 0.64]}}, {"charge": "−1", "unpaired_electrons": 0, "carriers": "on or beside the defect", "lowest_of_the_charges_tried_at_fermi_levels": "above 4.98 eV", "formation_energy_in_r2scan_ev": 5.8, "correction_included_in_hse06_ev": -0.01, "bonds_of_the_added_Hf": "O at 2.04, O at 2.04, O at 2.11, O at 2.13, O at 2.13 Å", "other_minima": [{"uncorrected_energy_over_this_in_hse06_ev": 0.25, "unpaired_electrons": 2}], "unpaired_electrons_tried_in_either_method": [0, 2], "starts": {"HSE06": 2, "r²SCAN": 12}, "largest_force_ev_per_angstrom": 0.016, "relaxed_positions_of_atoms_that_moved_over_0.15_angstrom": {"O1": [6.61, 1.29, 3.6], "O2": [5.28, 6.66, 10.49], "O3": [4.55, 5.28, 1.36], "O7": [6.84, 0.85, 10.81], "O9": [6.15, 10.14, 4.7], "O11": [0.52, 10.52, 5.31], "O12": [1.94, 4.65, 11.11], "O19": [7.9, 6.76, 9.27], "O20": [10.75, 10.26, 8.19], "O22": [7.23, 3.1, 0.99], "O23": [10.65, 4.91, 0.76], "O24": [4.04, 7.9, 2.59], "O25": [1.32, 9.59, 10.48], "O26": [9.92, 2.25, 0.66], "O30": [1.15, 4.28, 8.42], "O31": [0.26, 1.64, 9.15], "O34": [4.8, 5.36, 4.51], "O35": [1.82, 7.3, 0.87], "O36": [7.22, 11.19, 1.89], "O38": [6.91, 3.47, 9.39], "O39": [7.38, 8.87, 0.64], "O40": [5.09, 5.17, 7.98], "O43": [10.89, 6.93, 9.01], "O45": [6.13, 11.82, 7.87], "O46": [9.07, 0.54, 9.3], "O47": [8.55, 9.61, 6.36], "O48": [10.46, 11.11, 0.41], "O49": [10.45, 7.69, 0.52], "O50": [6.69, 7.42, 3.22], "O53": [4.69, 9.12, 11.57], "O55": [9.74, 4.1, 9.64], "O56": [1.54, 10.91, 1.86], "O57": [2.0, 7.8, 8.19], "O59": [4.13, 12.05, 10.68], "O63": [8.14, 9.71, 9.34], "Y64": [11.06, 0.88, 1.94], "Y66": [5.61, 9.48, 2.25], "Y69": [8.29, 11.34, 7.78], "Y79": [1.16, 7.38, 10.15], "Y80": [7.34, 5.09, 7.93], "Y81": [0.26, 3.2, 10.8], "Y82": [11.83, 9.5, 1.22], "Y87": [4.11, 7.17, 8.07], "Y88": [8.41, 10.93, 11.3], "Y89": [3.17, 4.27, 9.39], "Y90": [0.86, 6.08, 7.1], "Y93": [2.22, 1.23, 7.13], "Y95": [6.53, 8.41, 10.14], "Y97": [6.1, 1.33, 1.47], "Y100": [3.78, 7.3, 4.71], "Y101": [4.45, 1.38, 4.36], "Y102": [9.57, 6.12, 10.61], "Y103": [8.51, 2.35, 10.4], "Hf105": [3.83, 7.15, 0.61]}}]}